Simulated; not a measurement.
{"material": "amorphous Al₅₀Si₅₀ oxynitride with 19% N", "nominal_atomic_percent": {"Al": 19.24, "N": 11.69, "O": 49.82, "Si": 19.24}, "how_its_cells_were_made": "The learned potential PET-MAD-S 1.6 cooled 6 melts of about 103 atoms (starting temperature 3900 to 4300 K) at 85 to 94 K/ps, with its pressure corrected to DFT's, to 45% of their starting temperature, and then to 300 K in a few ps. VASP, in r²SCAN+rVV10 without spin, then relaxed each glass's atoms and volume at 0 K. Springs kept the hot anions from pairing. So fast a quench leaves more disorder than a real glass has, and the composition may really crystallise or unmix.", "cell": "Number 6 of 6. One cell's values scatter about the glass's.", "atoms_in_the_cell": {"Al": 18, "N": 12, "O": 49, "Si": 20}, "structure": {"method": "A learned potential's quench, last relaxed in r²SCAN+rVV10 by our DFT code.", "cubic_cell_side_angstrom": 10.489, "positions_angstrom": {"Al": [[5.11, 9.32, 5.15], [5.93, 0.6, 9.27], [5.58, 4.08, 6.49], [2.68, 2.51, 0.71], [8.37, 3.7, 1.02], [8.47, 1.5, 9.83], [9.28, 0.64, 7.27], [0.02, 5.01, 7.79], [2.29, 10.03, 6.58], [0.7, 5.11, 0.76], [0.08, 7.43, 9.84], [6.78, 7.52, 3.88], [4.3, 6.18, 9.48], [7.76, 9.08, 5.87], [1.41, 0.35, 1.48], [8.83, 5.85, 5.68], [5.31, 3.47, 9.66], [3.87, 1.32, 4.63]], "N": [[6.24, 4.14, 8.21], [1.22, 3.52, 7.65], [6.77, 3.73, 1.88], [6.29, 1.98, 10.37], [9.27, 8.33, 0.21], [1.46, 3.41, 4.9], [7.81, 9.64, 1.71], [10.35, 10.39, 2.32], [1.39, 9.35, 0.15], [6.78, 9.33, 4.2], [3.7, 7.53, 0.06], [7.17, 6.41, 2.44]], "O": [[8.29, 2.05, 8.07], [5.07, 9.18, 1.64], [4.72, 5.58, 2.7], [3.18, 0.37, 1.61], [1.18, 6.83, 0.7], [3.91, 2.92, 4.03], [9.98, 2.66, 3.26], [1.72, 2.14, 2.27], [5.67, 1.18, 7.72], [5.36, 5.19, 0.15], [1.46, 1.34, 10.43], [1.18, 4.64, 2.41], [8.81, 4.61, 7.16], [8.51, 3.66, 9.75], [7.84, 7.29, 5.36], [9.16, 5.34, 4.07], [3.87, 9.2, 6.64], [4.99, 7.58, 4.38], [9.38, 5.14, 1.41], [5.86, 1.04, 2.51], [8.96, 1.95, 1.06], [0.65, 8.1, 8.36], [5.73, 5.32, 5.23], [4.3, 2.89, 1.27], [9.97, 0.48, 9.04], [10.29, 6.49, 6.56], [4.9, 9.58, 9.23], [4.95, 7.14, 8.18], [1.73, 3.91, 10.42], [9.32, 9.12, 6.78], [3.06, 5.3, 8.7], [1.25, 8.81, 5.9], [3.13, 5.53, 4.71], [5.34, 0.69, 5.35], [8.16, 1.02, 3.53], [7.53, 10.31, 9.58], [2.5, 1.18, 5.85], [7.8, 0.4, 6.27], [2.62, 8.42, 2.33], [3.85, 3.69, 6.46], [6.69, 2.86, 5.87], [9.58, 7.62, 2.78], [1.95, 0.09, 8.16], [3.62, 2.82, 9.32], [3.81, 10.05, 4.0], [6.51, 8.0, 10.35], [10.46, 5.67, 9.41], [10.48, 1.41, 6.3], [6.22, 8.92, 6.78]], "Si": [[7.76, 9.02, 0.13], [3.7, 9.62, 2.44], [4.96, 8.64, 7.74], [1.07, 0.06, 9.46], [1.0, 3.29, 3.22], [7.05, 10.47, 2.98], [8.86, 6.12, 2.68], [0.17, 8.12, 6.85], [2.26, 8.04, 0.77], [2.41, 3.85, 8.85], [9.42, 1.31, 2.58], [4.61, 5.98, 4.28], [5.8, 2.34, 1.51], [6.02, 5.25, 1.79], [3.1, 3.93, 5.04], [7.85, 3.68, 8.22], [6.46, 1.36, 6.34], [5.01, 8.53, 0.15], [9.44, 8.98, 1.84], [1.24, 2.4, 6.27]]}}, "density": {"method": "The volume that VASP's r²SCAN+rVV10 gave after the learned potential's quench.", "known_error": "It was 4% from the measured density (root mean square) in 45 oxide glasses and dense films.", "g_per_cm3": 2.88}, "thermal_conductivity": {"method": "Calculated by the harmonic theory of Allen and Feldman, in r²SCAN+rVV10 without spin, by our plane-wave PAW DFT code. That relaxed the cell's atoms again at its volume, to 0.003 eV/Å, and found its force constants by perturbation theory, at 500 eV and Γ. They were interpolated to 4×4×4 wavevectors, with the long-ranged forces of the Born charges. A mode's diffusivity sums its couplings to the others by the heat flux, and we gave that sum's delta function a Gaussian's standard deviation of 1.6 meV, which is four spacings of the lower half of the modes. The modes have Bose–Einstein statistics, and the structure is frozen at every temperature. Anharmonicity, the long free paths of sound waves, any electrons' heat and a film's interfaces are left out.", "known_error": "It usually reads low, and it failed its check on films. For about 55 bulk oxide glasses at room temperature, it gave a median 0.8 of the measured value, and 0.65 to 1.1 for eight in ten. About a quarter of those were measured as diffusivities, which we multiplied by our own heat capacities. For 19 oxide and nitride films the median was 0.8 too, but that range was 0.5 to 1.6, and it predicted the changes between one laboratory's films no better than assuming none. In–Zn and In–Ga–Zn oxides read 0.45 to 0.75, and no oxide of Hf or Zr could be checked. Other temperatures are nearly unchecked, and the cold values can be much lower still, as Si₃N₄'s was at 100 K.", "cautions": ["Some of these results are doubtful; see the notes after them."], "at_300_k_w_per_m_k": 1.1, "along_x_y_and_z_at_300_k_w_per_m_k": [1.07, 1.17, 1.05], "by_temperature_w_per_m_k": {"100 K": 0.449, "150 K": 0.683, "200 K": 0.861, "250 K": 0.996, "300 K": 1.1, "400 K": 1.23, "500 K": 1.32, "600 K": 1.37}, "notes_on_the_results": {"cautions": ["In this cell, halving or doubling the Gaussian changes the value at 100 K by 10%."]}}, "dielectric_response": {"method": "Perturbation theory in r²SCAN+rVV10 by our DFT code, on a shifted 2×2×2 mesh, with the ions' part from the harmonic modes at Γ. One soft mode can dominate that part in a cell.", "known_error": "These weren't themselves checked against measurements. In 356 oxide cells both constants were a median 2% above those of a method in VASP, whose static constant erred by about 25% against measured oxides. That one was 1.6 to 1.8 times too high for five of nine films with much La or Zr, and only 0.4 to 0.6 of the four highest measured constants, those of Nb₂O₅, SrTa₂O₆, LaLuO₃ and a bismuth borate.", "electronic_dielectric_constant": 2.84, "static_dielectric_constant": 7.21, "mean_born_charges_e": {"Al": 2.81, "N": -2.1, "O": -1.8, "Si": 3.13}}, "run_times": ["r²SCAN+rVV10 relaxation, perturbation theory with a field and Allen–Feldman sums in our DFT code (99 atoms): 412 s on 16 vCPUs (AMD EPYC)."]}